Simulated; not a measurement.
{"material": "amorphous Ga₂Ti₂O₇ on monolayer MoSe₂", "family": "amorphous insulators on monolayer channels", "design": {"channel": "MoSe2", "host": "Ga", "guest": "Ti", "share": 0.5, "nitrogen": 0}, "what": "band alignment of amorphous Ga₂Ti₂O₇ and monolayer MoSe₂, as the mean of 16 stacks", "method": "A stack is periodic, with one perfect trigonal prismatic sheet of 12 formula units between the two faces of a film of the insulator. The film was melted and quenched alone by the learned potential PET-MAD, with every mass set to 25 u, and four hydrogens on each face, which extra anions balance (two H₂O in an oxide). Restraints kept it within 21 Å, the anions apart, and each hydrogen on an anion near its face. That potential, with D3's dispersion, laid the sheet on the film and set the stack's height. Then r²SCAN+rVV10 relaxed its atoms for up to about eight steps at Γ, and r²SCAN at one other k-point lined up the sheet and the film's middle by the potentials at their atoms. The insulator's edges are medians over 6 cells of the glass alone, which PET-MAD quenched and r²SCAN relaxed. They are from PBE0 with 1/ε∞ of exact exchange, in one snapshot of PET-MAD's zero-point and 300 K vibrations. The sheet is cut from the 2H crystal, as r²SCAN+rVV10 relaxes that. Its edges are the free sheet's in HSE06, each moved as spin–orbit coupling moves r²SCAN's. The code is our DFT code, but for the crystal, the spin–orbit shifts and the glass's ε∞, which are VASP's. The optical permittivity is from r²SCAN in VASP.", "check_against_measurements": {"summary": "This method failed its check, against 20 barriers for holes by photoemission on MoS₂ and WS₂ of one or more layers. A change of insulator was 1.31 eV off (root mean square), where 0.5 was allowed and predicting no change gives 1.28. The values were 1.0 eV off, and the worst, one each of TiO₂ and ZnO, 2.5 eV. Three changes of channel on silica were 0.95 eV off, against 0.57. Six conduction edges by internal photoemission were from 0.4 eV too low to 1.4 eV too high. These figures are from before hydrogen was tethered to the anions in the melt. The channel's gap, which the barrier for electrons subtracts, is unchecked, as are the density, the permittivity and the bonds.", "properties": {}}, "caveats": ["The barriers rest on the dipoles of the film's faces, which the potential and the assumed amount of hydrogen set, and the standard errors leave that out. The potential feels no long-range field, and nothing keeps a film unpolarised. So a stack's barriers are for the film's middle, between faces whose own can differ by 2 eV. An insulator that is grown on a sheet may meet it quite differently, and its screening of the sheet's gap isn't included.", "A stack has a gap if r²SCAN gives it over 0.3 eV at its one k-point. The others are averaged in, and the mean is unsound if they are the majority.", "By our own rule, a cell is partly crystallised if its cations' strongest Bragg peak is over half a perfect crystal's. Glassy ones have 0.15 to 0.4 of it, and some lie between.", "The hybrid's gaps of these glasses can miss those of real films by about 2 eV either way. Silica's is 9.9 eV against a measured 8.9 (Afanas'ev and Stesmans, 2000).", "The quick quench leaves defects in some films, such as molecules of water, or silicon with under four anions."], "percent_of_stacks_with_a_gap": 100.0, "channel_gap_ev": 1.799, "values": {"electron_barrier_ev": 0.623, "hole_barrier_ev": 2.94, "insulator_gap_ev": 5.362, "density_g_cm3": 3.992, "optical_permittivity": 3.95}, "standard_errors_of_sampling": {"electron_barrier_ev": 0.085, "hole_barrier_ev": 0.068, "insulator_gap_ev": 0.063, "density_g_cm3": 0.04, "optical_permittivity": 0.054}, "standard_deviation_between_stacks_ev": 0.256, "with_the_glass_edges_from": {"r2scan": {"electron_barrier_ev": -0.283, "hole_barrier_ev": 2.05}, "hse06": {"electron_barrier_ev": 0.258, "hole_barrier_ev": 2.767}, "dielectric_dependent_pbe0_at_rest": {"electron_barrier_ev": 0.641, "hole_barrier_ev": 3.189}}, "partly_crystallised_but_counted_with_the_rest": {"stacks": "0 of 16", "cells_of_the_glass": "0 of 6"}, "estimate_for_four_sheets": {"how": "No such stack was calculated. Four free sheets' edges are placed by the potentials at their outermost sheet's atoms, in the monolayer's line-up. They are from a 6×6 k-mesh, which can widen the gap by about 0.1 eV.", "electron_barrier_ev": 0.662, "hole_barrier_ev": 3.161, "channel_gap_ev": 1.539}, "definitions": "The barrier for holes is the channel's valence edge less the insulator's, and that for electrons is the insulator's conduction edge less the channel's. By our own rule, the glass's valence edge passes over one filled level for every 20 anions, which in oxides usually puts it 0.2 to 0.7 eV under the highest, and with nitrogen can put it further. Its conduction edge passes over up to as many empty levels that are spread over fewer than ten atoms.", "run_times": ["r²SCAN and HSE06 on the channel in our DFT code, 2 runs (3 to 12 atoms): 10 to 58 s each on 16 vCPUs (AMD EPYC).", "melt, quench and vibrations of the glass with PET-MAD, 6 runs (110 atoms): 2,395 to 4,242 s each on 4 vCPUs (AMD EPYC).", "r²SCAN relaxation of the glass in our DFT code, 6 runs (110 atoms): 220 to 949 s each on 16 vCPUs (AMD EPYC, Intel Xeon).", "levels of the glass in our DFT code, once with HSE06 and twice with dielectric-dependent PBE0, 6 runs (110 atoms): 337 to 811 s each on 16 vCPUs (AMD EPYC, Intel Xeon).", "melt and quench of the film with PET-MAD, 16 runs (144 atoms): 2,376 to 3,022 s each on 4 vCPUs (AMD EPYC).", "relaxation of the sheet on the film with PET-MAD and D3, 16 runs (180 atoms): 436 to 710 s each on 4 vCPUs (AMD EPYC).", "r²SCAN+rVV10 relaxation of the stack in our DFT code, 16 runs (180 atoms): 80 to 238 s each on 16 vCPUs (AMD EPYC, Intel Xeon)."]}